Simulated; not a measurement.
{"step": "CH3CH* → CH2CH* + H*", "face": "Rh(111)", "about": "Part of a network of reactions for the thermal atomic layer deposition of Rh on itself. The slab was cut from the crystal at rev-vdW-DF2's lattice (a = 3.811 Å), and is 6.6 Å thick, with its lowest 50% of atoms held. In rev-vdW-DF2's tests of this slab with Cl, CO and an adatom, a finer k-mesh than the energies' moved an energy of adsorption by up to 0.01 eV (0.6%), a wider cell (where the site was the same) by 0.04 eV (2.1%), and more held layers by 0.06 eV (3.0%), where the percentages are of those energies' mean size. The clean slab has no moment in rev-vdW-DF2, but r²SCAN+rVV10 has a magnetic state that is 3 meV an atom lower, which isn't used.", "method": "Plane-wave PAW DFT in our DFT code. rev-vdW-DF2 made the structures and vibrations, from starts that learned potentials proposed, and r²SCAN+rVV10, optB88-vdW and RPBE are single points on those structures. optB88-vdW is close kin to rev-vdW-DF2, so their agreement shows little, and RPBE has no dispersion, so it binds large fragments too weakly. A star marks what is adsorbed. Each fragment is alone in its cell on a clean face, where a film that grows is crowded and rough. Energies are electronic, with no zero-point energy unless they say so. The slab is Rh64, with its lowest 32 atoms held, in a cell of 1.01 nm² by 22.5 Å, with a dipole correction. Its k-mesh is 2×2 shifted for structures and 3×3 shifted for energies, which are extrapolated from a Gaussian smearing of 0.2 eV. Each energy had a search for lower electronic states. rev-vdW-DF2's also tested for a magnet, and the other methods have spin only where it found one. Wavenumbers are with the slab held still, so by the reduced mass the stretch of a bond to one of its atoms is too low, by up to about half where that atom is much the lighter. Reactants and products are each at their lowest found, and apart, from runs that aren't among those timed here. Atoms count as bonded within 1.22 times the sum of their covalent radii plus 0.1 Å, and hollows of different stacking aren't told apart.", "search": "The learned potential PET-MAD began 18 scans and 40 guesses with the bonds half made, and refined the lowest, which it also tried at 24 other places. Another learned potential climbed from 32 copies of the lowest tops. DFT tried 4 of the lowest paths, and a lower one may exist. Moves between sites and conformers are taken to be faster than the step. One calculator jumped between all these structures, which is the likely cause of any warning on its trajectory's energy.", "known_errors": ["Against 15 barriers of small molecules on Ru, Rh, Ir and NiAl, derived from measurements (three are those of functionals that match molecular beams, one of them RPBE), the mean absolute error was 0.41 eV (46% of the mean size) in rev-vdW-DF2, 0.50 (55%) in r²SCAN+rVV10, 0.35 (39%) in optB88-vdW and 0.16 (18%) in RPBE. On average rev-vdW-DF2 put the 7 from the gas 0.56 eV (77%) too low, the 5 splittings on the surface 0.29 eV (31%) too low and the 3 recombinations 0.28 eV (22%) too high. In rev-vdW-DF2, 29 differences between them of over 0.2 eV (0.87 on average) were 58% off, and 86% had the right sign. So rev-vdW-DF2 missed our pass mark (0.2 eV and 25%, with differences under 50% off and 85% right in sign). RPBE met it. Trends between faces are barely tested. No measured case had a halogen, a precursor or a large ligand, or was on Mo or a silicide.", "A random 162 steps were searched again on PET-MAD alone, about three times as hard and from another seed. In rev-vdW-DF2 its top was over 0.1 eV lower (about 14% of a typical barrier) in 24, and that much higher in 11. Only 10 of the lower ones were converged saddles that lead to the products, and those were at most 0.5 eV lower.", "As a test of the program alone, VASP made r²SCAN+rVV10 single points on the same structures for 1099 steps of smaller fragments without spin. Its barriers differed from our DFT code's by a mean 0.004 eV (0.6% of their mean size), and by at most 0.03."], "outcome": "The top is a saddle that was converged on DFT's forces, with a negative curvature along its mode. DFT relaxations from its two sides gave the structures before and after it. Those could stop at 0.05 eV/Å, so either may be a shelf and no true minimum.", "top_above_the_reactants_eV": {"rev-vdW-DF2": 0.53, "r²SCAN+rVV10": 0.55, "optB88-vdW": 0.56, "RPBE": 0.67, "range": "0.14 eV, 24% of their mean size (0.03 eV without RPBE)"}, "reaction_energy_eV": {"rev-vdW-DF2": -0.08, "r²SCAN+rVV10": -0.17, "optB88-vdW": -0.02, "RPBE": 0.12, "range": "0.29 eV, of values near zero (0.15 eV without RPBE)", "signs": "differ, but only by RPBE's"}, "rates": {"about": "By transition-state theory, at kT/h over the highest in free energy of the top and the two sides, with no tunnelling, diffusion or count of equivalent paths. Where two fragments meet, a constant is per site, and is to be multiplied by both coverages. The adsorbate's atoms vibrate harmonically on a rigid slab, with imaginary modes and those under 50 cm⁻¹ raised to that, which understates the entropy of what is loosely bound.", "°C": [200, 300, 400], "forward": {"rev-vdW-DF2_zero_point_change_to_the_top_eV": -0.1, "rev-vdW-DF2_prefactor_over_the_top_at_300_°C_per_s": "4.2e+12", "log10_rate_constant_per_s": {"rev-vdW-DF2": [7.9, 8.8, 9.4], "r²SCAN+rVV10": [7.8, 8.7, 9.3], "optB88-vdW": [7.6, 8.6, 9.2], "RPBE": [6.4, 7.6, 8.4], "range": [1.5, 1.2, 1.0], "range_without_RPBE": [0.3, 0.2, 0.2]}}, "backward": {"rev-vdW-DF2_zero_point_change_to_the_top_eV": 0.01, "rev-vdW-DF2_prefactor_over_the_top_at_300_°C_per_s": "1.5e+13", "log10_rate_constant_per_s": {"rev-vdW-DF2": [6.5, 7.7, 8.6], "r²SCAN+rVV10": [5.4, 6.8, 7.8], "optB88-vdW": [6.8, 8.0, 8.8], "RPBE": [7.1, 8.2, 9.0], "range": [1.7, 1.4, 1.2], "range_without_RPBE": [1.4, 1.2, 1.0]}}}, "in_rev-vdW-DF2": {"apart": {"CH3CH*": "C to 3 Rh; H to 1 Rh", "CH2CH*": "C to 3 Rh; H to 1 Rh; C to 1 Rh", "H*": "H to 3 Rh"}, "along_the_path": {"before": {"eV_against_the_top_on_the_structures_mesh": -0.38, "parting_C3–H4_Å": 1.12, "bonded": "C to 2 Rh"}, "top": {"eV_against_the_top_on_the_structures_mesh": 0.0, "parting_C3–H4_Å": 1.55, "bonded": "C to 2 Rh; C to 1 Rh; H to 1 Rh"}, "after": {"eV_against_the_top_on_the_structures_mesh": -0.58, "parting_C3–H4_Å": 2.62, "bonded": "C to 2 Rh; C to 1 Rh; H to 3 Rh"}}, "at_the_top": {"bonds_to_the_slab_Å": {"C1–Rh(s)": [2.04, 2.04], "C3–Rh(s)": [2.2], "H4–Rh(s)": [1.6]}, "own_bonds_Å": {"C1–H2": 1.11, "C1–C3": 1.48, "C3–H5": 1.1, "C3–H6": 1.1}, "bader_charge_e": -0.13, "bader_charges_e": {"C1": -0.22, "H2": 0.06, "C3": -0.1, "H4": 0.03, "H5": 0.05, "H6": 0.05}, "work_function_eV": {"clean": 5.43, "with_it": 4.9}, "d_band_centre_of_the_bonded_atoms_when_clean_eV": -1.77, "largest_move_of_a_slab_atom_Å": 0.14, "wavenumbers_cm-1": "840i 161 174 188 365 474 531 579 791 981 1053 1063 1127 1377 1956 2882 2926 2984", "structure_Å": "C1 0.00 0.00 1.61; H2 -0.02 -0.84 2.34; C3 0.00 1.37 2.19; H4 -0.23 2.77 1.58; H5 -0.88 1.56 2.83; H6 0.92 1.63 2.73; Rh(s) -1.35 -0.27 0.11; Rh(s) 1.34 -0.27 0.11; Rh(s) 0.00 2.12 0.13"}}, "run_times": ["a search for a fragment's poses with the learned potential PET-MAD (70 atoms): 148 s on 16 vCPUs (AMD EPYC).", "a search for a step's saddles with the learned potential PET-MAD (70 atoms): 546 s on 16 vCPUs (AMD EPYC).", "rev-vdW-DF2 search for a saddle and its ends in our DFT code, with the learned potential PET-MAD choosing the steps, 2 runs (70 atoms): 372 to 510 s each on 16 vCPUs (AMD EPYC).", "rev-vdW-DF2 relaxation of a slab in our DFT code (64 atoms): 27 s on 16 vCPUs (AMD EPYC).", "rev-vdW-DF2 single point on a slab in our DFT code, with a search for lower electronic states, 3 runs (64 to 70 atoms): 21 to 254 s each on 16 vCPUs (AMD EPYC).", "r²SCAN+rVV10 single point on a slab in our DFT code, with a search for lower electronic states, 2 runs (64 to 70 atoms): 103 to 123 s each on 16 vCPUs (AMD EPYC).", "optB88-vdW single point on a slab in our DFT code, with a search for lower electronic states, 2 runs (64 to 70 atoms): 43 to 72 s each on 16 vCPUs (AMD EPYC, Intel Xeon).", "RPBE single point on a slab in our DFT code, with a search for lower electronic states, 2 runs (64 to 70 atoms): 26 to 32 s each on 16 vCPUs (AMD EPYC).", "searches for saddles and their ends with a learned potential, and not DFT (70 atoms): 15 s on one shared H100.", "rev-vdW-DF2 force constants of an adsorbate by finite differences in our DFT code (70 atoms): 379 s on 16 vCPUs (AMD EPYC)."]}